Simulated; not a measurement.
{"formula": "AgCu2NiCl6", "space_group": "R-3", "property": "relaxed structure and formation energy", "method": {"name": "r²SCAN+U (U = 2.4 eV on Ni)", "program": "dft", "known_error": "On oxides and halides with a U in our tests, it missed measured formation enthalpies by 0.03 eV per atom and volumes by 1% on average. Its competing phases and elements may have used any of our builds. Put on one zero, their energies agreed within 0.13 meV per atom in nine of ten, but about one magnetic run in fifty ended in another state."}, "notes": ["A learned potential took the relaxation's first steps, and DFT finished it. No distortion of lower symmetry was looked for, except any that an order of spins or orbitals brings, so the crystal may be unstable against one.", "The hull is built from a list of measured and predicted phases of these elements, in the same method. Most of those were relaxed by a learned potential and then loosely by DFT, which in a few left the potential's cell as it was.", "The energies of the metals with a U, and of O₂, F₂ and Cl₂, each have a shift that is fitted to measured formation enthalpies.", "The states at the Fermi level are averaged over about 0.1 eV.", "The formation energy is relative to fcc Ag, fcc Cu, Ni's fitted energy and Cl₂'s fitted energy.", "Our list of phases has no other structure of this formula, so none was compared.", "r²SCAN binds monovalent Cu in halides too weakly against divalent Cu and the metal, by 0.3 to 0.5 eV for each Cu atom in our tests against measurement. So it makes the real CuCl, CuBr and CuI unstable, and halides with less Cu too stable.", "r²SCAN+U can choose the wrong magnetic order, or give one to a crystal that really has none."], "caution": "Some of these results are doubtful; see the notes after them.", "values": {"formation_energy_eV_per_atom": -0.724, "energy_above_hull_meV_per_atom": 64, "band_gap_eV": 0.0, "states_at_fermi_level_per_eV_per_atom": 0.59, "unenhanced_sommerfeld_coefficient_mJ_per_K2_per_mol_of_atoms": 1.4, "density_g_per_cm3": 3.98, "volume_Å3_per_atom": 21.15, "magnetic_order": "ferrimagnetic", "kind_of_order_is_decided_in_this_method": true, "net_moment_μB_per_formula_unit": 1.0, "dimensions_of_bonding": 3, "is_polar": false, "nearest_neighbours_Å": {"Cu–Cl": 2.21, "Ni–Cl": 2.42, "Ag–Cl": 2.73}, "neighbours": {"Ag": "6 Cl at 2.73 Å [AgCl₆ octahedron]", "Cu": "3 Cl at 2.21 Å [CuCl₃ trigonal plane]", "Ni": "6 Cl at 2.42 Å [NiCl₆ octahedron]", "Cl": "1 Cu at 2.21 Å, 1 Ni at 2.42 Å (Cu–Cl–Ni 114°) and 1 Ag at 2.73 Å"}, "shortest_distances_of_other_pairs_Å": {"Cu–Ni": 3.88}, "lowest_mixture_of_other_formulas": [{"formula": "Cu3Cl4", "space_group": "I-42m", "share_of_atoms": 0.35, "formation_energy_eV_per_atom": -0.68, "structure_is_from": "OQMD"}, {"formula": "NiCl2", "space_group": "R-3m", "share_of_atoms": 0.3, "formation_energy_eV_per_atom": -1.044, "structure_is_from": "the Materials Project"}, {"formula": "AgCl", "space_group": "Fm-3m", "share_of_atoms": 0.2, "formation_energy_eV_per_atom": -0.63, "structure_is_from": "the Materials Project"}, {"formula": "CuCl2", "space_group": "C2/m", "share_of_atoms": 0.15, "formation_energy_eV_per_atom": -0.739, "structure_is_from": "the Materials Project"}], "energy_above_that_mixture_meV_per_atom": 64}, "structure": {"cell": {"a": 6.37, "c": 18.056}, "sites": [["Ag", "3a", 0, 0, 0], ["Cu", "6c", 0, 0, 0.2354], ["Ni", "3b", 0, 0, 0.5], ["Cl", "18f", -0.0009, 0.3086, 0.578]], "relaxed_in": "r²SCAN+U (U = 2.4 eV on Ni)", "before_relaxation": {"source": "a calculated one from the Alexandria database", "space_group": "R-3", "cell": {"a": 6.354, "c": 18.144}, "sites": [["Ag", "3a", 0, 0, 0], ["Cu", "6c", 0, 0, 0.2389], ["Ni", "3b", 0, 0, 0.5], ["Cl", "18f", 0.0007, 0.3048, 0.5771]]}}, "notes_on_the_results": {"notes": ["Through its 6 Cl, Ag shares corners with 6 Cu and 6 Ni. Through its 3 Cl, Cu shares corners with 3 Ag and 3 Ni. Through its 6 Cl, Ni shares corners with 6 Ag and 6 Cu.", "A distortion to a lower symmetry strains the crystal by up to 2.3% and shifts atoms by up to 0.09 Å, which is averaged out in the structure that is given.", "Occupations of the d shells' natural orbitals, out of 1 for each spin, with U = 2.4 eV on Ni: Ni, majority 1.00 × 4, 0.99 and minority 1.00 × 3, 0.18, 0.17.", "The electrons with a U may settle in several states, and this is the lowest that a search found in this cell.", "The crystal comes out as a metal with its U, which suits insulators: a U favours moments, and an order of charges or orbitals that would open a gap can be missed."]}, "run_times": {"relaxation_and_ground_state": ["The learned potential PET-OMat, first guess at the structure, which DFT may not use (10 atoms): 7 s on 4 vCPUs (AMD EPYC).", "r²SCAN+U single point, 10 runs (10 atoms, spin-polarised): from 20 s to 57 s (both of those: 98 k-points, light settings) on 4 vCPUs (Intel Xeon), summing to 5.8 min.", "r²SCAN+U single point, 5 runs (spin-polarised): from 26 s (20 atoms, 49 k-points, light settings) to 70 s (10 atoms, 448 k-points) on 16 vCPUs (Intel Xeon), summing to 3.2 min.", "r²SCAN+U search for the lowest filling of the orbitals, 3 runs (10 atoms, spin-polarised, light settings): from 16 s (12 k-points) to 22 s (16 k-points) on 4 vCPUs (Intel Xeon), summing to 55 s.", "r²SCAN+U relaxation (10 atoms, 6×6×6 k-mesh, spin-polarised, 7 steps): 2.2 min on 16 vCPUs (Intel Xeon).", "r²SCAN+U single point, 10 runs (10 atoms): from 7 s (98 k-points, light settings) to 56 s (48 k-points, spin-polarised) on 4 vCPUs (Intel Xeon), summing to 4.8 min.", "r²SCAN+U single point, 37 runs (spin-polarised): from 7 s (10 atoms, 100 k-points, light settings) to 98 s (20 atoms, 224 k-points) on 16 vCPUs (Intel Xeon), summing to 16 min.", "r²SCAN+U relaxation, 4 runs (spin-polarised): from 56 s (20 atoms, 96 k-points, 6 steps) to 3.0 min (20 atoms, 224 k-points, 5 steps) on 16 vCPUs (Intel Xeon), summing to 8.3 min.", "r²SCAN+U single point with band energies, 2 runs (10 atoms, 448 k-points, spin-polarised): 45 s (bands at 92 k-points) and 60 s (bands at 544 k-points) on 16 vCPUs (Intel Xeon).", "Together these used 9.2 vCPU-hours."]}}